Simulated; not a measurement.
{"formula": "C20H44Li2N4", "space_group": "P-1", "property": "point defect", "of": {"defect": "H vacancy", "site_is_one_of": [["H", "2i", 0.0647, 0.9706, 0.8536], ["H", "2i", 0.0854, 0.5089, 0.4011], ["H", "2i", 0.1257, 0.3059, 0.5241], ["H", "2i", 0.1324, 0.2267, 0.6822], ["H", "2i", 0.1105, 0.9549, 0.5938], ["H", "2i", 0.1389, 0.2401, 0.2889], ["H", "2i", 0.1625, 0.6755, 0.8745], ["H", "2i", 0.1884, 0.9346, 0.0448], ["H", "2i", 0.1958, 0.9189, 0.3473], ["H", "2i", 0.2186, 0.7887, 0.6291], ["H", "2i", 0.2614, 0.5736, 0.7309], ["H", "2i", 0.2784, 0.5091, 0.9014], ["H", "2i", 0.3062, 0.1407, 0.8811], ["H", "2i", 0.3332, 0.362, 0.3018], ["H", "2i", 0.3532, 0.1608, 0.3032], ["H", "2i", 0.359, 0.6293, 0.425], ["H", "2i", 0.3651, 0.7728, 0.1592], ["H", "2i", 0.4018, 0.9268, 0.5244], ["H", "2i", 0.4165, 0.3176, 0.0637], ["H", "2i", 0.4494, 0.5925, 0.1792], ["H", "2i", 0.4605, 0.1249, 0.077], ["H", "2i", 0.4412, 0.2201, 0.6548]]}, "method": {"name": "DD-RSH-CAM supercell at one k-point, with the atoms held where r²SCAN+rVV10 left them after a search in PBEsol, and corrected for its size", "program": "VASP 6.6.1, with our DFT code for the band gap and the permittivities, and pydefect 0.10.1 for the correction"}, "notes": ["Charges from +3 to −1 were calculated, in a supercell of 140 atoms whose images lie 9.5 Å apart. There, at one mean-value k-point, away from Γ, VASP relaxed ten defect structures with PBEsol, and then, with r²SCAN+rVV10, the best at each charge that the defect held. A relaxation stops, often at its first step in the second functional, once it is predicted to gain under 4 meV more in the first or 8 meV in the second, and that gain is counted. One that runs out of steps may have up to 50 meV left. The size correction (after Kumagai and Oba) uses a static permittivity of 2.8 to 3.0 by axis. Of the 22 sites that H has, only three were calculated.", "The remaining notes are on the crystal's structure and ground state.", "The gap in r²SCAN+rVV10 is typically 20 to 30% too narrow, by our tests."], "caution": "Some of these results are doubtful; see the notes after them.", "values": {"host_band_gap_eV": 6.58, "stable_charges": [1, 0, -1], "transition_levels": [{"charges": "+1/0", "above_valence_band_eV": 0.82, "below_conduction_band_eV": 5.76}, {"charges": "0/-1", "above_valence_band_eV": 4.21, "below_conduction_band_eV": 2.37}]}, "structure": {"cell": {"a": 7.674, "b": 8.805, "c": 9.04, "alpha": 108.26, "beta": 111.68, "gamma": 91.66}, "sites": [["Li", "2i", 0.0519, 0.3752, 0.0087], ["C", "2i", 0.0004, 0.4388, 0.6948], ["C", "2i", 0.043, 0.2803, 0.5921], ["C", "2i", 0.0923, 0.0109, 0.9886], ["C", "2i", 0.1399, 0.8369, 0.5296], ["C", "2i", 0.1853, 0.5558, 0.8068], ["C", "2i", 0.2572, 0.2382, 0.2498], ["C", "2i", 0.2627, 0.8544, 0.4348], ["C", "2i", 0.2862, 0.6871, 0.3296], ["C", "2i", 0.3513, 0.191, 0.0186], ["C", "2i", 0.4223, 0.709, 0.2486], ["N", "2i", 0.1058, 0.5856, 0.2078], ["N", "2i", 0.1878, 0.1803, 0.0639], ["H", "2i", 0.0647, 0.9706, 0.8536], ["H", "2i", 0.0854, 0.5089, 0.4011], ["H", "2i", 0.1257, 0.3059, 0.5241], ["H", "2i", 0.1324, 0.2267, 0.6822], ["H", "2i", 0.1105, 0.9549, 0.5938], ["H", "2i", 0.1389, 0.2401, 0.2889], ["H", "2i", 0.1625, 0.6755, 0.8745], ["H", "2i", 0.1884, 0.9346, 0.0448], ["H", "2i", 0.1958, 0.9189, 0.3473], ["H", "2i", 0.2186, 0.7887, 0.6291], ["H", "2i", 0.2614, 0.5736, 0.7309], ["H", "2i", 0.2784, 0.5091, 0.9014], ["H", "2i", 0.3062, 0.1407, 0.8811], ["H", "2i", 0.3332, 0.362, 0.3018], ["H", "2i", 0.3532, 0.1608, 0.3032], ["H", "2i", 0.359, 0.6293, 0.425], ["H", "2i", 0.3651, 0.7728, 0.1592], ["H", "2i", 0.4018, 0.9268, 0.5244], ["H", "2i", 0.4165, 0.3176, 0.0637], ["H", "2i", 0.4494, 0.5925, 0.1792], ["H", "2i", 0.4605, 0.1249, 0.077], ["H", "2i", 0.4412, 0.2201, 0.6548]], "relaxed_in": "r²SCAN+rVV10", "starting_structure": "a measured one from the Crystallography Open Database"}, "ground_state": {"method": "r²SCAN+rVV10", "program": "our DFT code", "energy_above_hull_meV_per_atom": 102, "magnetic_order": "none"}, "notes_on_the_results": {"notes": ["VASP then ran DD-RSH-CAM on three of the defect's structures and on the perfect cell, with the atoms held. Those are the states that were stable in r²SCAN or might become so, and the hybrid hasn't tested any other charge. The valence-band top is the perfect cell's highest level, moved by r²SCAN's step from its k-point to the true top, and the gap of 6.6 eV is DD-RSH-CAM's by our DFT code. DD-RSH-CAM's share of exact exchange falls from 100% at short range to 39% at long range, which is the inverse of the crystal's electronic permittivity, and is half way between at 0.4 Å.", "As the Fermi level rises through the gap, the defect's charge goes from +1 to 0, then −1. (+1/0) lies 0.82 eV above the valence-band top and 5.76 eV below the conduction-band bottom. (0/−1) lies 4.21 eV above the valence-band top and 2.37 eV below the conduction-band bottom.", "Counting from the valence-band top, the study from r²SCAN+rVV10's energies, in HSE06's gap of 4.3 eV, has (0/−1) at 2.51 eV. That puts (0/−1) 1.82 eV below HSE06's conduction-band bottom.", "At a charge of +1, its nearest C (at first 1.10 Å away) moves about 0.6 Å outwards. At a charge of 0, with one unpaired electron and 72% of the atoms' spin on one C, its nearest C (at first 1.10 Å away) moves about 0.3 Å outwards. At a charge of −1, its nearest C (at first 1.10 Å away) moves about 0.1 Å outwards.", "At a charge of +1, DD-RSH-CAM leaves a force of 2.7 eV/Å, net of any in the perfect cell, on an atom, so that state might gain up to some tenths of an eV by relaxing.", "It didn't settle on every site, so a lower one may have been missed.", "In the study in r²SCAN, the last hole at a charge of +1 is bound hardly more deeply, if at all, than one that traps itself in the perfect crystal, which gains 0.21 eV with its self-interaction avoided. So it may belong or pass to the host, and that charge may not be stable.", "The remaining notes are on the crystal's structure and ground state.", "Its volume ends 6% smaller than in the measured structure from which it began. The calculation leaves out thermal and zero-point expansion."], "on_the_method": {"known_error": "This sort of defect wasn't checked systematically, but donors' levels deeper than 0.1 eV were 0.4 eV from measured ones on average, and anion vacancies' 0.2 eV."}}, "run_times": {"this_property": ["Our DFT code, r²SCAN DFPT permittivity and Born charges with their ground state (70 atoms, 3×3×3 k-mesh, further k-points of its own for the field's response): 38 s on 16 vCPUs (Intel Xeon).", "Our DFT code, RPA@r²SCAN dielectric matrix at one q-point with its ground state (70 atoms, 1 k-point, 2,218 empty bands, 100 eV screening cutoff): 94 s on 16 vCPUs (Intel Xeon).", "Our DFT code, DD-RSH-CAM single point (70 atoms, 12 k-points): 1.8 min on 16 vCPUs (AMD EPYC).", "Our DFT code, DD-RSH-CAM's screened stand-in single point with band energies (70 atoms, 12 k-points, bands at 4 k-points): 4.3 min on 16 vCPUs (Intel Xeon).", "Our DFT code, r²SCAN single point, 2 runs (70 atoms): 7 s (3×3×3 k-mesh) and 21 s (80 k-points) on 16 vCPUs (AMD EPYC).", "Our DFT code, r²SCAN single point with band energies, 3 runs (70 atoms, 3×3×3 k-mesh): from 16 s (bands at 59 k-points) to 35 s (bands at 107 k-points) on 16 vCPUs (AMD EPYC), summing to 73 s.", "Our DFT code, HSE06 single point with band energies (70 atoms, 12 k-points, bands at 3 k-points): 2.4 min on 16 vCPUs (AMD EPYC).", "Our DFT code, r²SCAN single point with band energies (70 atoms, 36 k-points, bands at 4 k-points): 6 s on 16 vCPUs (AMD EPYC).", "Our DFT code, r²SCAN DFPT Γ-point phonons, permittivity and Born charges with their ground state (70 atoms, 3×3×3 k-mesh, further k-points of its own for the field's response): 1.7 min on 16 vCPUs (AMD EPYC).", "pydefect, finite-size charge corrections, 9 runs: 2 to 3 s each on 4 vCPUs, summing to 20 s.", "Its runs, timed or not, include those on the perfect crystal, and the semilocal search for the defect's structures."]}}